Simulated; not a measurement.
{"formula": "RhSb2", "space_group": "P2_1/c", "property": "self-trapping of a carrier as a small polaron", "of": {"carrier": "electron"}, "method": {"name": "r²SCAN supercell at one k-point, searched from several distortions in PBEsol, with the carrier's self-interaction avoided by taking its energy from an orbital of the distorted, neutral cell and its forces from a run with a twentieth of it, and corrected for the cell's size", "program": "VASP 6.6.1, with our DFT code for the permittivities, and pydefect 0.10.1 for the correction", "known_error": "In 34 cases in oxides and halides, of which only three were free holes, it agreed with measurement on whether a carrier traps itself."}, "notes": ["The values leave out spin–orbit coupling."], "caution": "Some of these results are doubtful; see the notes after them.", "structure": {"cell": {"a": 6.661, "b": 6.606, "c": 6.738, "beta": 116.21}, "sites": [["Rh", "4e", 0.2288, -0.0001, 0.2133], ["Sb", "4e", 0.1552, 0.1378, 0.8252], ["Sb", "4e", 0.349, 0.6357, 0.1274]], "relaxed_in": "r²SCAN", "starting_structure": "a measured one from the Crystallography Open Database"}, "values": {"trapping_energy_eV": null}, "ground_state": {"method": "r²SCAN", "program": "our DFT code", "energy_above_hull_meV_per_atom": 0, "magnetic_order": "none"}, "notes_on_the_results": {"notes": ["The supercell has 48 atoms, and its images lie 9.7 Å apart. In that cell, at one mean-value k-point, away from Γ, VASP relaxed three starting distortions with PBEsol. In r²SCAN, at that k-point, the undistorted cell's lowest empty orbital is 70% on Rh and 30% on Sb, counting only what lies within spheres about the atoms, which would miss much of it if it is s-like. The electron's level is the energy of the lowest empty orbital of the distorted, neutral cell.", "Self-trapping energy: not settled, since from one starting structure its level reached the other band edge, which a semilocal gap puts too near, and the method can't follow it there.", "The remaining notes are on the crystal's structure and ground state.", "In r²SCAN, a gap as narrow as this crystal's is often half the real one, or less."]}, "run_times": {"this_property": ["Our DFT code, r²SCAN single point, 2 runs (12 atoms): 11 s (32 k-points) and 26 s (144 k-points) on 4 vCPUs (AMD EPYC).", "Our DFT code, r²SCAN single point with band energies, 2 runs (12 atoms, 96 k-points): 9 s (bands at 56 k-points) and 18 s (bands at 155 k-points) on 16 vCPUs (AMD EPYC).", "Our DFT code, r²SCAN single point with band energies, 2 runs (12 atoms, 96 k-points): 18 s (bands at 16 k-points) and 20 s (bands at 20 k-points) on 4 vCPUs (AMD EPYC).", "Our DFT code, r²SCAN DFPT permittivity and Born charges with their ground state (12 atoms, 36 k-points): 4.1 min on 16 vCPUs (AMD EPYC).", "Our DFT code, r²SCAN DFPT Γ-point phonons with their ground state (12 atoms, 36 k-points): 15 min on 16 vCPUs (AMD EPYC)."]}}